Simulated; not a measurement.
{"formula": "C12H16N6NiO2S2", "space_group": "P-1", "property": "relaxed structure and formation energy", "method": {"name": "r²SCAN+rVV10", "program": "dft", "known_error": "On molecular and organic crystals with hydrogen in our tests, none with a Hubbard U, it put 14 formation energies 0.1 eV per atom below their measured enthalpies, and made volumes 5% too small, on average. Its competing phases and elements may have used any of our builds. Put on one zero, their energies agreed within 0.13 meV per atom in nine of ten, but about one magnetic run in fifty ended in another state."}, "notes": ["The hull is built from a list of measured and predicted phases of these elements, in the same method. Most of those were relaxed by a learned potential and then loosely by DFT, which in a few left the potential's cell as it was.", "In our tests the cohesive energies of 22 transition metals missed by 0.4 eV per atom on average, and a compound carries its elements' errors in proportion.", "The formation energy leaves out zero-point energy, which matters with so much hydrogen.", "The cohesive energy is relative to free atoms, and not to free molecules.", "An organic compound can lie far above the hull and still keep, since its bonds change only over high barriers.", "The groups are judged by their atoms' distances, and leave out bonds to metals.", "A label such as C1 counts that element's sites, in the structure's order.", "Our list of phases has no other structure of this formula, so none was compared.", "Without a U, the gap in r²SCAN+rVV10 of a compound with moments on an open d shell can be several times too narrow.", "r²SCAN+rVV10 can choose the wrong magnetic order, or give one to a crystal that really has none."], "caution": "Some of these results are doubtful; see the notes after them.", "values": {"formation_energy_eV_per_atom": -0.168, "energy_above_hull_meV_per_atom": 201, "cohesive_energy_eV_per_atom": 4.67, "band_gap_eV": 2.2, "gap_is_direct": false, "least_direct_gap_eV": 2.26, "density_g_per_cm3": 1.65, "volume_Å3_per_atom": 10.27, "magnetic_order": "ferromagnetic", "kind_of_order_is_decided_in_this_method": false, "net_moment_μB_per_formula_unit": 2.0, "covalent_groups_of_non_metals_per_formula_unit": {"C5H6N2": 2, "CNS": 2, "H2O": 2}, "dimensions_of_bonding": 0, "is_polar": false, "nearest_neighbours_Å": {"O–H": 0.98, "C–H": 1.08, "C–N": 1.17, "C–S": 1.63, "Ni–N": 2.01}, "neighbours": {"Ni": "4 N (2 at 2.01 and 2 at 2.09 Å) and 2 O at 2.08 Å [NiN₄O₂ octahedron]", "C1, C4 and C5": "1 H at 1.08 to 1.09 Å, 1 N at 1.33 to 1.34 Å and 1 C at 1.39 to 1.40 Å (N–C–C 120 to 122°)", "C2": "3 H at 1.09 Å and 1 C at 1.49 Å", "C3": "1 N at 1.34 Å and 2 C at 1.40 and 1.49 Å", "C6": "1 N at 1.17 Å and 1 S at 1.63 Å (N–C–S 179°)", "O": "2 H at 0.98 and 0.99 Å (106° apart) and 1 Ni at 2.08 Å", "N1": "2 C at 1.33 and 1.34 Å (118° apart) and 1 Ni at 2.09 Å", "N2": "1 C at 1.17 Å and 1 Ni at 2.01 Å (C–N–Ni 166°)", "N3": "2 C at 1.33 and 1.34 Å (118° apart)", "H1, H2, H4, H6, H7 and H8": "1 C at 1.08 to 1.09 Å", "H3": "1 O at 0.98 Å, facing 1 S at 2.22 Å (O–H···S 168°)", "H5": "1 O at 0.99 Å, facing 1 N at 1.81 Å (O–H···N 156°)", "S": "1 C at 1.63 Å"}, "lowest_mixture_of_other_formulas": [{"formula": "NH4CH2O2N", "space_group": "Ibam", "share_of_atoms": 0.282, "formation_energy_eV_per_atom": -0.731, "structure_is_from": "the Materials Project"}, {"formula": "C", "share_of_atoms": 0.261}, {"formula": "(NH4)2S", "space_group": "Fm-3m", "share_of_atoms": 0.188, "formation_energy_eV_per_atom": -0.377, "structure_is_from": "OQMD"}, {"formula": "C3H6N6", "space_group": "P2_1/c", "share_of_atoms": 0.107, "formation_energy_eV_per_atom": -0.23}, {"formula": "NH3", "space_group": "P2_13", "share_of_atoms": 0.103, "formation_energy_eV_per_atom": -0.365, "structure_is_from": "the Materials Project"}, {"formula": "Ni3S4", "space_group": "Fd-3m", "share_of_atoms": 0.06, "formation_energy_eV_per_atom": -0.506, "structure_is_from": "the Materials Project"}], "energy_above_that_mixture_meV_per_atom": 201}, "measured": ["Measured at an unlisted temperature: a = 6.927 Å, b = 8.039 Å, c = 9.193 Å, α = 65.17°, β = 68.04° and γ = 80.56° (CrystEngComm, 2013; COD 7209127). The relaxed volume is 7.0% smaller. In the measured cell, the relaxed fractional coordinates put every atom but H within 0.21 Å of its measured place, and every H within 0.35 Å. A measured place of H is often rough, above all where it was found with X-rays, which hardly see H and put it too near the atom that it is bonded to.", "Measured: volume 11.05 Å³/atom (293 K, diffraction)."], "structure": {"cell": {"a": 6.853, "b": 7.797, "c": 9.025, "alpha": 63.7, "beta": 68.02, "gamma": 81.92}, "sites": [["Ni", "1a", 0, 0, 0], ["C", "2i", 0.1313, 0.5974, 0.1777], ["C", "2i", 0.2099, 0.2632, 0.3682], ["C", "2i", 0.2111, 0.4173, 0.1947], ["C", "2i", 0.2203, 0.6994, 0.8805], ["C", "2i", 0.2926, 0.5187, 0.8976], ["C", "2i", 0.4277, 0.1962, 0.6965], ["O", "2i", 0.1279, 0.0209, 0.1677], ["N", "2i", 0.1354, 0.7365, 0.0224], ["N", "2i", 0.2567, 0.1368, 0.7926], ["N", "2i", 0.2874, 0.3788, 0.053], ["H", "2i", 0.0603, 0.6288, 0.2919], ["H", "2i", 0.0745, 0.1649, 0.4281], ["H", "2i", 0.1947, 0.9169, 0.242], ["H", "2i", 0.2021, 0.3222, 0.4593], ["H", "2i", 0.2205, 0.1353, 0.1122], ["H", "2i", 0.2255, 0.814, 0.7543], ["H", "2i", 0.3508, 0.1786, 0.351], ["H", "2i", 0.355, 0.4866, 0.7833], ["S", "2i", 0.3364, 0.719, 0.4386]], "relaxed_in": "r²SCAN+rVV10", "before_relaxation": {"source": "a measured one from the Crystallography Open Database", "space_group": "P-1", "cell": {"a": 6.927, "b": 8.039, "c": 9.193, "alpha": 65.17, "beta": 68.04, "gamma": 80.56}, "sites": [["Ni", "1a", 0, 0, 0], ["C", "2i", 0.1344, 0.607, 0.1701], ["C", "2i", 0.2079, 0.2868, 0.3579], ["C", "2i", 0.2087, 0.4301, 0.1881], ["C", "2i", 0.217, 0.6935, 0.8838], ["C", "2i", 0.2859, 0.5169, 0.9011], ["C", "2i", 0.4137, 0.1797, 0.6974], ["O", "2i", 0.1517, 0.0245, 0.1482], ["N", "2i", 0.1364, 0.7383, 0.0196], ["N", "2i", 0.2503, 0.1237, 0.7877], ["N", "2i", 0.2817, 0.3841, 0.0525], ["H", "2i", 0.0813, 0.635, 0.2663], ["H", "2i", 0.0882, 0.2102, 0.4081], ["H", "2i", 0.1996, 0.945, 0.2176], ["H", "2i", 0.2028, 0.3451, 0.4315], ["H", "2i", 0.2219, 0.1168, 0.1059], ["H", "2i", 0.2267, 0.7823, 0.7763], ["H", "2i", 0.3321, 0.2132, 0.3428], ["H", "2i", 0.3369, 0.4891, 0.8048], ["S", "2i", 0.3535, 0.7411, 0.4304]]}}, "notes_on_the_results": {"notes": ["DFT reaches this structure both by itself and after a learned potential has taken the relaxation's first steps. No distortion of lower symmetry was looked for, except any that an order of spins or orbitals brings, so the crystal may be unstable against one.", "The lowest orders that were compared lie within 1 meV per magnetic atom of each other, so in this method the crystal would order only below about 10 K, if at all, unless other pairs of spins couple more strongly.", "Its volume ends 7% smaller than in the measured structure from which it began. The calculation leaves out thermal and zero-point expansion.", "The strongest bonds, judged by their lengths, form separate NiC₁₂O₂N₆H₁₆S₂ groups, and the shortest contact between those is N–H at 1.81 Å. Between atoms other than H it is O–N at 2.74 Å.", "The formation energy is relative to ferromagnetic fcc Ni, graphite, O₂ molecules, N₂ molecules, H₂ molecules and orthorhombic S₈.", "The magnetic order is undecided, since the lowest states are too close to rank with confidence.", "The band gap runs from the top of the valence bands at the zone-boundary point k = (0.5, 0, 0) in the minority spin to the bottom of the conduction bands at the zone-boundary point k = (0.5, 0.5, 0.5) in the other. The least direct gap within one spin lies at the zone-boundary point k = (0.5, 0.5, 0.5). Here k is in the reciprocal axes of the conventional cell."]}, "run_times": {"relaxation_and_ground_state": ["The learned potential PET-OMat, first guess at the structure, which DFT may not use (39 atoms): 27 s on 4 vCPUs (AMD EPYC).", "r²SCAN+rVV10 single point, 18 runs: from 5 s (39 atoms, 18 k-points, light settings) to 32 s (39 atoms, 112 k-points, spin-polarised) on 16 vCPUs, summing to 3.3 min.", "r²SCAN+rVV10 relaxation, 5 runs (spin-polarised): from 16 s (39 atoms, 36 k-points, 2 steps) to 71 s (39 atoms, 36 k-points, 17 steps) on 16 vCPUs, summing to 3.2 min.", "r²SCAN+rVV10 single point with band energies, 3 runs (39 atoms, 112 k-points, spin-polarised): from 23 s (bands at 53 k-points) to 41 s (bands at 126 k-points) on 16 vCPUs (AMD EPYC), summing to 88 s.", "Together these used 2.2 vCPU-hours."]}}